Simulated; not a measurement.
{"formula": "NaBaUN3", "space_group": "C2/c", "property": "spin–orbit splittings at the band edges", "method": {"name": "r²SCAN with spin–orbit coupling", "program": "dft", "known_error": "In our tests on 11 semiconductors with no atom heavier than tellurium, r²SCAN's split-off energies were typically 5% under the measured ones (in Carrier and Wei, arXiv:cond-mat/0403409), while its gaps are usually too narrow, and its spin splittings have had only one test against measurement (Sakano et al., arXiv:1205.3005)."}, "notes": ["The bands, and so the gap, were made self-consistent with spin–orbit coupling, with no atom moved.", "The crystal has an inversion, which with time reversal keeps every level twofold, so no band's spins are split.", "Coordinates of k are in the reciprocal axes of the conventional cell.", "The remaining notes are on the crystal's structure and ground state.", "In our tests against measurement, r²SCAN bound U₂N₃ too strongly, by 0.12 to 0.15 eV per atom, though it had UN's formation energy right.", "The gap in r²SCAN is typically 20 to 30% too narrow, by our tests.", "With spin–orbit coupling a gap in r²SCAN is usually too narrow, so it needn't be nearer the real one than the gap without."], "structure": {"cell": {"a": 5.936, "b": 12.358, "c": 5.985, "beta": 101.99}, "sites": [["Na", "4e", 0, 0.0675, 0.25], ["Ba", "4e", 0, 0.7506, 0.25], ["U", "4e", 0, 0.4321, 0.25], ["N", "4e", 0, 0.2711, 0.25], ["N", "8f", 0.1942, 0.4454, 0.9975]], "relaxed_in": "r²SCAN", "starting_structure": "a calculated one from the Alexandria database"}, "values": {"r²SCAN_gap_without_the_coupling_eV": 1.11, "r²SCAN_gap_with_the_coupling_eV": 0.97, "valence_top_at": "Γ", "conduction_bottom_at": "near k = (0.46, 0.04, 0.25)", "valence_spin_splitting_meV": 0, "valence_spin_splitting_coefficient_α_eV_Å": 0, "conduction_spin_splitting_meV": 0, "conduction_spin_splitting_coefficient_α_eV_Å": 0}, "ground_state": {"method": "r²SCAN", "program": "dft", "energy_above_hull_meV_per_atom": 32, "magnetic_order": "none"}, "notes_on_the_results": {"notes": ["Without the coupling, neither edge is a threefold level that lies clear of the other bands, so no split-off energy is given."]}, "run_times": {"this_property": ["r²SCAN+SOC single point with band energies (12 atoms, 45 k-points, with a search for the band edges over many further k-points): 20 s on 16 vCPUs (Intel Xeon)."]}}